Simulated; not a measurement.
{"material": "amorphous As₄₅Te₅₅", "family": "selector and phase-change alloys", "design": {"base": "Te", "second": "As", "second_percent": 45, "third": null, "third_percent": 0, "fourth": null, "fourth_percent": 0}, "nominal_atomic_percent": {"As": 45.0, "Te": 55.0}, "method": "One cell of this glass, which learned potentials quenched from the melt and DFT then relaxed. One cell's values scatter about the glass's. The melts were cooled under a load, which was chosen to bring six trial glasses near their measured densities. So fast a quench leaves more disorder than a real glass has, and the composition may really crystallise or unmix. VASP then calculated the cells in r²SCAN+rVV10 at one k-point, without spin. A learned potential proposes how the ions follow a strain or a field, and directions in which it slides are pinned. That can leave one cell's modulus a fifth too high. The moduli are Voigt's averages, an upper bound. Neighbours are counted within 0.4 Å of the sum of their covalent radii but not across four-membered rings, and their means are over the atoms. The mean bond length averages each kind of bond's median. The formation energy is from the elements' crystals and molecules, with no correction. The electrons' responses are plain r²SCAN's. The spectrum is of independent electrons on a finer mesh, with the empty bands raised by HSE06's shift. Tauc's line is fitted where α is 100,000 to 400,000 per cm. The index is at 1550 nm, from that spectrum alone. The index leaves out the defects' absorption, below the Tauc gap or under 0.25 eV in r²SCAN. A nearly gapless cell's index can be a fifth from the others'.", "check_against_measurements": {"summary": "Against measurements on chalcogenide films and glasses, this method's mean error, and its root-mean-square error in a change, were: density 3% low and 4% (32 cases, and 1 with no value); Young's modulus 14% low and 20% (32 cases); index 7% high and 11% (18 cases); dielectric constant κ 4% high and 24% (8 cases, and 2 with no value); Tauc gap 22% low and 29% (27 cases). Over amorphous materials of all sorts, they were 1% high and 2% for 50 bond lengths, and 1% high and 13% for 53 coordination numbers. Between like materials the Tauc gap did no better than predicting no change. There were too few cases to judge dielectric constant κ. No formation energy or thermal conductivity was compared.", "properties": {"density": {"bar": "met", "least_change_taken_as_resolved": "10%"}, "Young's modulus": {"bar": "missed, with an error in a change of 20%, against a bar of 13% and 44% for predicting no change", "least_change_taken_as_resolved": "22%"}, "refractive index": {"bar": "missed, with an error in a change of 11%, against a bar of 3.5% and 22% for predicting no change", "least_change_taken_as_resolved": "13%"}, "mean bond length": {"bar": "missed, with an error in a change of 2.7% among films, against a bar of 2% and 22% for predicting no change", "least_change_taken_as_resolved": "4%"}, "mean coordination number": {"bar": "missed, with an error in a change of 13% (15% among films), against a bar of 10% and 69% for predicting no change", "least_change_taken_as_resolved": "17%"}}, "failed": {"Tauc gap, between like materials": "an error in a change of 29%, against a bar of 9% and 24% for predicting no change"}}, "atoms_in_the_cell": {"As": 44, "Te": 54}, "density_g_per_cm3": 5.351, "youngs_modulus_gpa": 18.497, "mean_coordination": 2.51, "mean_bond_length_angstrom": 2.647, "formation_energy_ev_per_atom": 0.115, "bulk_modulus_gpa": 16.271, "shear_modulus_gpa": 7.057, "failures": [], "structure_from_the_learned_potential": {"cubic_cell_side_angstrom": 14.581, "positions_angstrom": {"As": [[7.117, 6.481, 0.702], [5.657, 0.021, 8.012], [12.507, 3.667, 1.363], [7.618, 2.168, 5.337], [4.573, 1.837, 10.757], [10.486, 4.168, 3.724], [0.109, 3.741, 5.693], [9.429, 0.296, 2.184], [7.114, 8.661, 14.06], [1.106, 0.265, 10.929], [12.221, 11.739, 6.922], [0.86, 10.321, 8.003], [2.962, 10.602, 3.525], [10.431, 9.819, 3.941], [1.629, 8.061, 1.274], [3.802, 2.526, 4.975], [8.099, 3.276, 9.389], [1.332, 2.364, 0.124], [0.846, 2.52, 7.683], [6.014, 7.516, 9.807], [13.921, 10.554, 2.573], [8.886, 4.346, 5.642], [7.31, 12.12, 0.52], [0.508, 14.175, 13.229], [7.878, 2.626, 12.904], [8.357, 4.629, 11.436], [8.725, 10.086, 0.661], [5.057, 6.807, 2.08], [5.007, 14.001, 11.28], [10.638, 10.535, 8.382], [13.678, 3.077, 13.809], [9.963, 10.262, 13.098], [12.223, 9.67, 13.972], [13.469, 12.682, 10.061], [1.175, 13.86, 2.019], [9.002, 8.027, 12.599], [7.048, 5.438, 4.391], [7.98, 9.71, 3.404], [7.456, 9.391, 5.877], [13.313, 0.57, 10.341], [10.319, 3.975, 8.519], [3.881, 8.06, 0.315], [14.176, 12.042, 12.348], [11.214, 7.717, 0.502]], "Te": [[4.966, 9.995, 1.709], [13.433, 0.844, 7.719], [3.55, 13.07, 13.262], [11.679, 6.318, 12.819], [7.24, 12.357, 3.176], [9.198, 13.862, 14.36], [10.897, 12.356, 10.306], [11.723, 3.724, 10.687], [3.833, 13.069, 9.124], [2.022, 8.121, 3.868], [13.722, 9.769, 6.067], [11.608, 2.033, 4.793], [1.123, 10.577, 0.651], [1.93, 11.209, 11.448], [2.086, 2.647, 11.269], [3.675, 13.492, 2.664], [12.262, 6.328, 4.26], [2.802, 8.653, 7.282], [2.518, 4.816, 5.626], [8.894, 6.21, 8.647], [14.143, 5.032, 9.71], [10.41, 12.174, 5.053], [7.795, 13.121, 8.266], [11.996, 11.661, 1.134], [3.999, 10.935, 5.978], [5.221, 2.737, 13.105], [4.744, 0.496, 0.585], [11.848, 8.323, 9.2], [4.531, 9.265, 11.142], [5.986, 5.748, 11.773], [9.15, 0.689, 6.973], [2.352, 0.774, 6.316], [14.457, 6.343, 13.099], [12.621, 0.621, 13.649], [0.199, 12.552, 4.087], [6.978, 11.363, 11.063], [5.259, 14.133, 5.489], [2.086, 4.858, 0.497], [5.953, 7.271, 5.945], [2.518, 5.93, 8.961], [8.385, 1.055, 10.908], [10.275, 4.008, 0.023], [2.815, 7.007, 11.503], [8.498, 2.738, 1.897], [4.45, 4.184, 1.893], [8.185, 9.022, 10.215], [8.707, 6.824, 2.796], [14.314, 9.129, 10.117], [12.051, 0.815, 2.268], [13.447, 5.643, 7.038], [13.285, 6.414, 1.591], [0.873, 1.817, 2.705], [9.833, 8.222, 5.996], [5.653, 3.383, 6.691]]}}, "structure_relaxed_by_dft": {"cubic_cell_side_angstrom": 14.677, "positions_angstrom": {"As": [[7.211, 6.512, 0.753], [5.717, 14.587, 8.213], [12.645, 3.696, 1.322], [7.658, 2.267, 5.359], [4.525, 1.745, 10.783], [10.475, 4.177, 3.632], [0.125, 3.824, 5.708], [9.613, 0.231, 2.124], [7.12, 8.687, 14.162], [1.034, 0.18, 11.025], [12.33, 11.83, 7.083], [0.811, 10.371, 8.112], [2.898, 10.631, 3.551], [10.547, 9.968, 3.979], [1.702, 7.913, 1.395], [3.807, 2.7, 4.908], [8.106, 3.599, 9.422], [1.371, 2.242, 0.048], [0.797, 2.896, 7.97], [6.043, 7.627, 10.104], [13.973, 10.517, 2.668], [8.978, 4.382, 5.63], [7.312, 12.272, 0.549], [0.363, 14.254, 13.35], [7.936, 2.595, 12.86], [8.463, 4.736, 11.582], [8.664, 10.174, 0.707], [5.13, 6.674, 2.129], [4.938, 14.006, 11.444], [10.638, 10.62, 8.47], [13.834, 3.153, 13.836], [10.051, 10.345, 13.326], [12.338, 9.717, 14.133], [13.388, 12.822, 10.124], [1.352, 13.698, 1.969], [9.078, 8.114, 12.743], [7.113, 5.524, 4.387], [8.082, 9.919, 3.482], [7.516, 9.477, 5.95], [13.351, 0.621, 10.432], [10.332, 4.267, 8.501], [3.978, 8.061, 0.414], [14.063, 12.145, 12.441], [11.307, 7.722, 0.51]], "Te": [[5.032, 9.966, 1.884], [13.633, 1.034, 7.831], [3.316, 13.039, 13.281], [11.834, 6.455, 12.852], [7.439, 12.525, 3.24], [9.333, 13.833, 14.429], [10.817, 12.478, 10.383], [11.934, 3.964, 10.55], [3.987, 12.904, 9.26], [1.975, 8.171, 3.983], [13.749, 9.835, 6.169], [11.679, 2.073, 4.725], [0.972, 10.343, 0.657], [1.749, 11.217, 11.605], [2.054, 2.563, 11.324], [3.849, 13.469, 2.709], [12.111, 6.439, 4.251], [2.8, 8.755, 7.428], [2.533, 4.934, 5.55], [9.074, 6.568, 8.705], [14.527, 4.944, 9.511], [10.655, 12.325, 5.107], [7.791, 13.158, 7.404], [12.149, 11.723, 1.192], [3.909, 10.939, 5.983], [5.27, 2.637, 13.131], [4.802, 0.431, 0.574], [11.819, 8.398, 9.343], [4.42, 9.253, 11.384], [6.072, 5.777, 11.981], [9.092, 0.892, 7.17], [2.484, 0.727, 6.152], [14.57, 6.401, 13.373], [12.625, 0.734, 13.651], [0.284, 12.535, 4.079], [7.024, 11.56, 11.654], [5.014, 14.32, 5.699], [2.195, 4.68, 0.594], [6.049, 7.348, 5.968], [2.781, 5.818, 8.925], [8.38, 1.247, 10.664], [10.416, 3.933, 14.598], [2.805, 6.938, 11.515], [8.688, 2.677, 1.789], [4.675, 4.045, 1.753], [8.133, 9.311, 10.539], [8.769, 6.947, 2.876], [14.396, 9.115, 10.209], [12.235, 0.797, 2.261], [13.571, 5.88, 6.769], [13.422, 6.422, 1.584], [0.893, 1.543, 2.578], [9.922, 8.415, 6.082], [5.651, 3.416, 6.686]]}}, "run_times": ["melt and quench on a learned NEP in LAMMPS, and an anneal on PET-MAD-S 1.6, 6 runs (98 to 102 atoms): 725 to 747 s each on 4 vCPUs (Intel Xeon).", "r²SCAN+rVV10 relaxation in VASP, 6 runs (98 to 102 atoms): 539 to 2,000 s each on 16 vCPUs (AMD EPYC, Intel Xeon).", "r²SCAN response to a field in VASP, with no result, 3 runs: 82 to 168 s each on 16 vCPUs (AMD EPYC, Intel Xeon).", "r²SCAN+rVV10 elastic constants in VASP, 6 runs (98 to 102 atoms): 631 to 1,922 s each on 16 vCPUs (AMD EPYC, Intel Xeon).", "HSE06 levels in VASP, 4 runs (98 to 102 atoms): 223 to 343 s each on 16 vCPUs (AMD EPYC, Intel Xeon).", "r²SCAN optical spectrum in VASP, 4 runs (98 to 102 atoms): 466 to 738 s each on 16 vCPUs (AMD EPYC, Intel Xeon).", "r²SCAN response to a field in VASP (102 atoms): 8,924 s on 16 vCPUs (AMD EPYC).", "r²SCAN+rVV10 force constants in VASP (102 atoms): 683 s on 16 vCPUs (AMD EPYC)."]}